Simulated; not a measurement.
{"formula": "CH7F5N4Zr", "space_group": "Pnma", "property": "spin–orbit splittings at the band edges", "method": {"name": "r²SCAN with spin–orbit coupling", "program": "dft", "known_error": "In our tests on 11 semiconductors with no atom heavier than tellurium, r²SCAN's split-off energies were typically 5% under the measured ones (in Carrier and Wei, arXiv:cond-mat/0403409), while its gaps are usually too narrow, and its spin splittings have had only one test against measurement (Sakano et al., arXiv:1205.3005)."}, "notes": ["The bands, and so the gap, were made self-consistent with spin–orbit coupling, with no atom moved.", "The crystal has an inversion, which with time reversal keeps every level twofold, so no band's spins are split.", "Coordinates of k are in the reciprocal axes of the conventional cell.", "The remaining notes are on the crystal's structure and ground state.", "The gap in r²SCAN+rVV10 is typically 20 to 30% too narrow, by our tests."], "structure": {"cell": {"a": 6.622, "b": 6.698, "c": 15.903}, "sites": [["Zr", "4c", 0.0704, 0.25, 0.2072], ["C", "4c", 0.1105, 0.25, 0.5546], ["N", "4c", 0.0031, 0.25, 0.6257], ["N", "4c", 0.0156, 0.25, 0.4812], ["N", "4c", 0.2922, 0.25, 0.8781], ["N", "4c", 0.3107, 0.25, 0.5593], ["H", "4c", 0.072, 0.25, 0.6826], ["H", "4c", 0.093, 0.25, 0.4267], ["H", "4c", 0.3777, 0.25, 0.6163], ["H", "4c", 0.3987, 0.25, 0.5071], ["H", "4c", 0.3629, 0.25, 0.0197], ["H", "8d", 0.241, 0.1286, 0.8463], ["F", "4c", 0.0726, 0.25, 0.0832], ["F", "4c", 0.2548, 0.25, 0.3221], ["F", "4c", 0.3798, 0.25, 0.1822], ["F", "8d", 0.0577, 0.5438, 0.2177]], "relaxed_in": "r²SCAN+rVV10", "starting_structure": "a measured one from the Crystallography Open Database"}, "values": {"r²SCAN_gap_without_the_coupling_eV": 4.96, "r²SCAN_gap_with_the_coupling_eV": 4.96, "valence_top_at": "near k = (0.46, 0, 0.04)", "conduction_bottom_at": "near k = (0.29, 0.5, 0.08)", "valence_spin_splitting_meV": 0, "valence_spin_splitting_coefficient_α_eV_Å": 0, "conduction_spin_splitting_meV": 0, "conduction_spin_splitting_coefficient_α_eV_Å": 0}, "ground_state": {"method": "r²SCAN+rVV10", "program": "dft", "energy_above_hull_meV_per_atom": 76, "magnetic_order": "none"}, "notes_on_the_results": {"notes": ["Without the coupling, neither edge is a threefold level that lies clear of the other bands, so no split-off energy is given."]}, "run_times": {"this_property": ["r²SCAN single point, 2 runs (72 atoms): 12 s (18 k-points) and 20 s (60 k-points) on 16 vCPUs (AMD EPYC).", "r²SCAN single point with band energies, 3 runs (72 atoms, 18 k-points): from 13 s (bands at 7 k-points) to 26 s (bands at 34 k-points) on 16 vCPUs (AMD EPYC), summing to 64 s.", "r²SCAN+SOC single point with band energies (72 atoms, 18 k-points, with a search for the band edges over many further k-points): 58 s on 16 vCPUs (AMD EPYC).", "Together these used 41 vCPU-minutes."]}}